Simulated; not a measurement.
{"formula": "Y2Mo4O15", "space_group": "P2_1/c", "property": "relaxed structure and ground state", "method": {"name": "vdW-DF3-opt2", "program": "VASP 6.6.1", "in_general": "The crystal is relaxed with density functional theory in VASP, a plane-wave PAW code, using vdW-DF3-opt2, a nonlocal van der Waals functional, with spin. DFT starts from a learned potential's guess (PET-MAD or PET-OMat) where that lies near the starting structure, and from the starting structure too where the guess goes far. A few collinear magnetic orders are tried wherever a moment survives, and the relaxation keeps the starting symmetry unless such an order lowers it. All this is at 0 K, for perfectly ordered crystals, without zero-point energy, spin–orbit coupling or a Hubbard U. VASP gives the energies, forces and stresses, and our own optimiser moves the atoms and the cell, with the stress corrected for the finite cutoff."}, "structure": {"cell": {"a": 6.782, "b": 9.63, "c": 10.55, "beta": 105.55}, "sites": [["Y", "4e", 0.2866, 0.0234, 0.723], ["Mo", "4e", 0.1194, 0.0969, 0.1562], ["Mo", "4e", 0.418, 0.7443, 0.9888], ["O", "2a", 0, 0, 0], ["O", "4e", 0.0575, 0.0297, 0.2959], ["O", "4e", 0.1095, 0.2215, 0.6449], ["O", "4e", 0.2513, 0.6336, 0.383], ["O", "4e", 0.2783, 0.6541, 0.0822], ["O", "4e", 0.3798, 0.0582, 0.1811], ["O", "4e", 0.3781, 0.1675, 0.9003], ["O", "4e", 0.4809, 0.1262, 0.6049]], "relaxed_in": "vdW-DF3-opt2", "starting_structure": "a measured one from the Crystallography Open Database", "before_relaxation": {"space_group": "P2_1/c", "cell": {"a": 6.819, "b": 9.591, "c": 10.53, "beta": 105.59}, "sites": [["Y", "4e", 0.2874, 0.023, 0.7232], ["Mo", "4e", 0.1211, 0.0951, 0.1561], ["Mo", "4e", 0.4183, 0.7432, 0.9887], ["O", "2a", 0, 0, 0], ["O", "4e", 0.0547, 0.028, 0.2933], ["O", "4e", 0.1112, 0.2242, 0.6464], ["O", "4e", 0.2545, 0.6345, 0.3824], ["O", "4e", 0.2776, 0.6528, 0.0796], ["O", "4e", 0.3781, 0.0569, 0.1832], ["O", "4e", 0.3824, 0.1682, 0.8995], ["O", "4e", 0.4782, 0.127, 0.6028]]}}, "values": {"volume_Å3_per_atom": 15.8, "density_g_per_cm3": 4.01, "formation_energy_eV_per_atom": -2.577, "band_gap_eV": 3.3, "least_direct_gap_eV": 3.34, "magnetic_order": "none"}, "measured": ["Measured at an unlisted temperature: a = 6.819 Å, b = 9.591 Å, c = 10.530 Å and β = 105.59° (Laufer et al., New Journal of Chemistry, 2013; COD 7054112). The relaxed volume is 0.1% larger. In the measured cell, the relaxed fractional coordinates put every atom within 0.04 Å of its measured place."], "notes_on_the_results": {"notes": ["Relaxed Y₂Mo₄O₁₅: space group P2_1/c, 42 atoms in the primitive cell, 15.80 Å³ per atom, 4.01 g/cm³", "Neighbours: Y has 7 O at 2.25 to 2.35 Å. Mo1 has 5 O (4 at 1.75 to 1.88 and 1 at 2.46 Å). Mo2 has 4 O (1 at 1.76, 2 at 1.77 and 1 at 1.80 Å) [MoO₄ tetrahedron]. O1 has 2 Mo at 1.88 Å (180° apart). O2, O3, O5, O6, O7 and O8 have 1 Mo at 1.75 to 1.77 Å and 1 Y at 2.25 to 2.35 Å. O4 has 2 Mo at 1.80 and 2.46 Å and 1 Y at 2.33 Å. The shortest Y–Mo distance is 3.53 Å and Mo–Mo 3.75 Å.", "Formation energy: −2.577 eV per atom, from hcp Y (space group P6_3/mmc), bcc Mo (space group Im-3m) and O₂ molecules.", "Magnetism: no moments survive from a start with parallel spins.", "Band gap (vdW-DF3-opt2): 3.30 eV, indirect, from the zone-boundary point k = (0.5, 0, 0) to Γ. The least direct gap is 3.34 eV, at the zone-boundary point k = (0.5, 0, 0). Here k is in the reciprocal axes of the conventional cell."]}, "run_times": {"this_calculation": ["The learned potential PET-MAD, first guess at the structure, which DFT may not use (42 atoms): 17 s on 4 vCPUs (AMD EPYC).", "VASP, vdW-DF3-opt2 single point, 2 runs (42 atoms): 6.7 min (36 k-points) and 9.4 min (12 k-points, spin-polarised, light settings) on 32 vCPUs (AMD EPYC).", "The learned potential PET-OMat, finite-difference Hessian to precondition DFT's relaxation (42 atoms): 12 s on 4 vCPUs (Intel Xeon).", "VASP, vdW-DF3-opt2 relaxation (42 atoms, 12 k-points, 10 steps): 34 min on 32 vCPUs (AMD EPYC).", "VASP, vdW-DF3-opt2 single point with band energies (42 atoms, 20 k-points, bands at 71 k-points): 30 min on 32 vCPUs (AMD EPYC).", "Together these used 43 vCPU-hours."]}}